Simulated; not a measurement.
{"formula": "Lu2O3", "space_group": "Ia-3", "property": "point defect", "of": {"defect": "Y on Lu's site", "site": ["Lu", "8a", 0, 0, 0]}, "method": {"name": "r²SCAN supercell at one k-point, searched from several starting structures in PBEsol, corrected for its size, and set against HSE06's band edges", "program": "VASP 6.6.1, with our DFT code for the band edges and the permittivity, and pydefect 0.10.1 for the correction", "known_error": "This sort of defect wasn't checked systematically, but donors' levels deeper than 0.1 eV were 0.4 eV from measured ones on average, and anion vacancies' 0.6 eV; formation energies were 0.5 eV off for Schottky and Frenkel pairs, nearly all in halides, and a like calculation of neutral oxygen vacancies was 0.8 eV off."}, "notes": ["An electron that might trap itself beside it wasn't sought. Only the nearest neighbours are listed, so longer bonds may be left out. An element's sites are numbered in the order in which the structure lists them.", "The remaining notes are on the crystal's structure and ground state.", "The gap in r²SCAN is typically 20 to 30% too narrow, by our tests."], "caution": "Some of these results are doubtful; see the notes after them.", "values": {"stable_charges": null, "transition_levels": null, "formation_energy_with_fermi_level_at_valence_band_top_eV": null, "formation_energy_with_fermi_level_in_mid_gap_eV": null}, "structure": {"cell": {"a": 10.359}, "sites": [["Lu", "8a", 0, 0, 0], ["Lu", "24d", 0.2831, 0, 0.25], ["O", "48e", 0.0975, 0.1417, 0.6299]], "relaxed_in": "r²SCAN", "starting_structure": "a calculated one from the Materials Project"}, "ground_state": {"method": "r²SCAN", "program": "our DFT code", "energy_above_hull_meV_per_atom": 0, "magnetic_order": "none"}, "notes_on_the_results": {"notes": ["Charges from +2 to −2 were calculated, in a supercell of 80 atoms whose images lie 10.4 Å apart. There, at one mean-value k-point, away from Γ, VASP relaxed 47 defect structures with PBEsol, and then, with r²SCAN, the best at each charge that the defect held. A relaxation stops, often at its first step in the second functional, once it is predicted to gain under 4 meV more in the first or 8 meV in the second, and that gain is counted. One that runs out of steps may have up to 50 meV left. The size correction (after Kumagai and Oba) uses a static permittivity of 12.6. Each of two sites of Lu had its own search through the charges. The numbers here are for the site Lu1, on which the defect costs least in PBEsol at a charge of 0.", "The band edges are HSE06's, by our DFT code, 5.4 eV apart. Aligned by the mean electrostatic potential, HSE06's valence-band top lies 0.98 eV below r²SCAN's, and its conduction-band bottom 0.27 eV above r²SCAN's, whose gap is 4.10 eV with the supercell's settings. Unless it is said below, a deep level stays put while those edges move, so its depth changes by that edge's shift.", "The defect's levels aren't settled, since r²SCAN puts Lu's 4f levels so high that they make much of the valence-band top, and would take a hole that belongs elsewhere.", "What follows is what came out all the same, and none of it is settled. As the Fermi level rises through the gap, the defect's charge goes from +1 to 0. (+1/0) lies 0.19 eV above the valence-band top and 5.16 eV below the conduction-band bottom: its hole traps itself on a single O (one with 3 Lu and 1 Y neighbours), though it is at the point of spreading. That comes from the closed shell's own orbital, counted from the band edge, which avoids the self-interaction that spreads such a carrier. This level moves with that edge, so HSE06's shift is no part of its depth. In our tests a carrier that spreads this far over its neighbours came out 0.2 to 0.3 eV too deep in a cell of the usual size. This study doesn't try the perfect crystal, which may trap a hole as deeply by itself.", "At a charge of 0, it has 6 O at 2.26 Å, where Lu had 6 O at 2.23 Å. At a charge of +1 the defect has the trapped hole. 25% of its orbital is on one O, with 10% on one Lu and 16% in all on two more O nearby. The first O's 3 bonds to Lu, of 2.19 to 2.29 Å, lengthen by between 0.01 and 0.09 Å, and its bond to Y, of 2.26 Å, lengthens by 0.09 Å.", "Formation energy, not settled: −0.05 eV with the Fermi level in mid-gap (−0.25 eV at the valence-band top and −0.05 eV at the conduction-band bottom), under the conditions of growth that favour the defect most, with chemical potentials, counted from the elements at 0 K, of −0.03 eV for Y and 0.00 eV for Lu, in equilibrium with solid Y₂O₃ from the Materials Project. Where the energy is below zero, the defect would form until it had moved the Fermi level.", "At a charge of +1 the defect can capture an electron from the conduction-band bottom, which frees 5.16 eV. Its luminescence isn't settled, since its levels aren't, so these numbers are only for information. The atoms then move, by 1.5 amu^½ Å in mass-weighted distance, and give 0.52 eV to phonons, so the emission peaks at 4.64 eV. Of that relaxation, 0.28 eV is the correction for the cell's size, mostly for the ions' polarisation beyond it. The motion and its forces are only those within the cell. By the forces that set off that motion, the phonons' mean energy is 54 meV, and so the Huang–Rhys factor is 9.7. That makes the band 0.39 eV wide at half its height in the cold, and 0.45 eV at 300 K. The two states' parabolas cross 10.4 eV up, which is the classical barrier to capture without light. Any error in HSE06's gap passes into these energies.", "The levels on the other site are only for information, and are from r²SCAN's energies, counted from HSE06's valence-band top. On Lu2 it costs 0.02 eV more in mid-gap, and has (+1/0) at 0.21 eV, though that isn't settled. On Lu2 the levels aren't settled, since r²SCAN puts Lu's 4f levels so high that they make much of the valence-band top, and would take a hole that belongs elsewhere. So a lower state on another site may have been missed.", "The remaining notes are on the crystal's structure and ground state.", "Only estimates put some other structures of this formula higher, so one may still be lower. They rest partly on a stored DFT result in our DFT code's r²SCAN+rVV10, shifted by a fit to the scale of our DFT code's r²SCAN, and partly on a structure that a learned potential relaxed, and DFT didn't."]}, "run_times": {"this_property": ["Our DFT code, r²SCAN single point (40 atoms, 3×3×3 k-mesh): 17 s on 4 vCPUs (AMD EPYC).", "Our DFT code, HSE06 single point with band energies (40 atoms, 3×3×3 k-mesh, bands at 3 k-points): 3.6 min on 32 vCPUs (AMD EPYC).", "Our DFT code, r²SCAN single point with band energies (40 atoms, 32 k-points, bands at 4 k-points): 18 s on 4 vCPUs (AMD EPYC).", "Our DFT code, r²SCAN DFPT Γ-point phonons, permittivity and Born charges with their ground state (40 atoms, 3×3×3 k-mesh, further k-points of its own for the field's response): 3.4 min on 16 vCPUs (AMD EPYC).", "pydefect, finite-size charge corrections, 53 runs: 2 to 6 s each on 4 vCPUs, summing to 2.3 min.", "Its runs, timed or not, include those on the perfect crystal, and any on an element, but not those behind its hull of competing phases."]}}